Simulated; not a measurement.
{"property": "core-level binding energies and their shifts (XPS)", "surface": "hydroxylated wurtzite ZnO(0001), with 5.6 bridging OH per nm²", "species": "NH3 (ammonia), adsorbed whole. Its N is bonded to 1 Zn of the surface. It donates 2 hydrogen bonds. Within the slab 4 Zn–O bonds opened.", "structure_from": "r²SCAN+rVV10 in our DFT code relaxed it, after a search with a learned potential. It's the lowest structure found in which the adsorbate stays whole, and its reactions, which may lead lower, weren't searched for. In that functional it lies at -1.08 eV from the clean slab and the free adsorbate.", "series": ["Core levels after adsorption of the hydrides of C, N, O and F on hydroxylated wurtzite ZnO(0001), with 5.6 bridging OH per nm², changing the element", "Core levels after adsorption of the hydrides of group 15 on hydroxylated wurtzite ZnO(0001), with 5.6 bridging OH per nm², changing the element", "Core levels after adsorption of NHx on hydroxylated wurtzite ZnO(0001), with 5.6 bridging OH per nm², changing the number of H", "Core levels after adsorption of NH3 on hydroxylated (0001) faces of semiconductors, changing the compound", "Core levels after adsorption of NH3 on hydroxylated crystalline oxides, changing the oxide"], "slab": "The slab was cut from the bulk crystal, with 4 bilayers, of which the lowest 2 are held. It has one OH for every two top Zn, at places that were sought with the learned potential PET-MAD and ranked in r²SCAN+rVV10. Its back has H on half of the O, which fills its bands. Here its cell has 15 H, 54 O, 48 Zn and N in all, on 1.08 nm², which makes 0.92 of the added species per nm². The slab is undoped, so the field of the crystal's spontaneous polarisation isn't screened by carriers.", "definition": "A binding energy is the energy that takes one electron out of that atom's core shell, with the other electrons relaxed and the nuclei held, as in the main line of an X-ray photoelectron spectrum (XPS). It counts from the clean face's vacuum level, with the substrate's own lines held where they are on the clean face, as spectra are aligned in practice. A measured spectrum counts from the sample's Fermi level, and so lies several eV lower, so it's the distances between the lines here, the substrate's included, that compare with one. A shift is this line less the other, so that a positive one is a higher binding energy. Its initial-state part is the change in the depth of the shell's Kohn–Sham level without a hole, and its final-state part is the rest, which is negative where the hole is better screened. Satellites, multiplets and vibrations are left out.", "method": "Plane-wave PAW DFT in VASP 6.6.1, in r²SCAN, HSE06 and PBEsol, all on that one structure, with a cutoff of 450 eV, real-space projectors, Gaussian smearing of 0.05 eV, the Γ point, and the Coulomb kernel cut off across the vacuum. The PAW files are H, O, Zn and N_GW. Each energy is the difference of two self-consistent total energies, with and without the hole (ΔSCF). The hole is spherical and has no spin, and the rest of the core is frozen. The runs have no spin. The electron leaves the slab. Our own classical correction turns the thin slab, with a hole in every cell, into a thick solid with one hole. It treats the hole as a charge in a layered dielectric (after Komsa and Pasquarello, Phys. Rev. Lett. 110, 095505, 2013), whose permittivity is the slab's own answer to a field in r²SCAN. With a hole the bands' fillings are held, with few or no empty bands, so VASP's warnings of too few bands and of their order are expected. The energy is minimised until a step gains under 3 meV, or for at most 16 steps (twice, if those still gain over 30), in PBEsol from the ground state's orbitals, and then in each other functional from the last one's. That aims at the state which grows out of the ground state, though where the hole pulls an empty level down, electrons can drift into it. Charges are Bader's, from critic2, and count the hole's own. They're only a rough guide to a shift, since a hole makes its atom's basin swell, and the border between two atoms of one element moves easily. So a species' gain of Bader electrons overstates what the hole draws from the slab, most of all where its atom is bonded to the surface. A bond here is a distance within about 0.4 Å of the sum of two covalent radii.", "scale": "The calculation gives only differences, so each functional is made to match one measured line of each element, which no shift depends on: N 1s at 405.52 eV in NH3 gas (as given by Jana and Herbert, 2023); Zn 2p3/2 at 1021.8 eV from the Fermi level in zinc (as given by the X-Ray Data Booklet), with HSE06 made to match r²SCAN on ZnMe2 gas instead; O 1s at 539.9 eV in H2O gas (as given by Ozaki et al., 2016). ", "known_errors": "Our lab check was on OH, water and small molecules on oxides, half of them on TiO₂. r²SCAN missed 14 measured shifts between two lines of one element in one sample by 0.30 eV on average, or 11% of their mean size (HSE06 by 0.31 eV and PBEsol by 0.29 eV), and by 1.1 at most, and had the right sign in 14 of the 14 of 0.2 eV or more. It missed 4 distances between lines of unlike elements by 0.34 eV on average, or 0.16% (HSE06 by 0.26 eV and PBEsol by 0.53 eV), and by 0.5 at most. That met our own marks. The scale of Zn is set in a metallic crystal, and carries over to other materials less well. On such scales r²SCAN's binding energies of gases were off from measurements by -0.1 to +0.1 eV for Sn, -1.2 to -0.3 eV for Ti, -1.1 to -0.3 eV for Cr, +0.3 to +0.4 eV for Fe and +0.2 to +0.9 eV for Co (at most 0.3%), and no other element was tested. A distance between such a line and another element's has that error too, and shifts between like compounds should be surer. On the molecules by which we chose the PAW files, r²SCAN's shifts differed on average from those of all-electron PySCF, whose whole core relaxes, by 0.04 eV for N (1%; 8 molecules; 0.02 eV in the final-state part alone), 0.14 eV for Zn (6%; 3 molecules; 0.29 eV in the final-state part alone) and 0.03 eV for O (2%; 8 molecules; 0.05 eV in the final-state part alone). In tests on a few insulators and semiconductors, a line moved by 0.03 eV on average and 0.16 at most with the holes twice as far apart, at the same coverage (21 holes, in PBEsol); by 0.03 eV on average and 0.10 at most with a thicker slab (9 holes, in PBEsol); by 0.01 eV on average and 0.08 at most with a finer k-mesh (15 holes, in PBEsol); by 0.03 eV on average and 0.13 at most with a cutoff of 600 eV and exact projectors (9 holes, in r²SCAN). Between our thin slabs of one compound, the distance of the substrate's own lines from each other varies by up to about 0.4 eV (0.7 in SrTiO₃). No shift of a surface species from a free molecule was checked against measurements, and such a one also has the error of the face's vacuum level. The lines are for this coverage, and include the field of the species in the other cells. In three PBEsol tests outside metals, a quarter of the coverage moved a line by 0.14 to 0.37 eV, or 14 to 27% of the species' change to the vacuum level. A line also depends on its structure: bonds 0.02 Å shorter moved one molecule's Hf 4f by 0.22 eV.", "substrate": {"about": "Its own lines are of a hole on one atom near the clean slab's middle, which is only 5 Å under its outermost atoms, moved by their initial-state shifts to the mean of that element's atoms there.", "doubt": "This polar slab has a field of its own, which tilted the inner levels by about 0.14 eV a bilayer in a PBEsol test of one ending. That lowers the top's lines against the substrate's own by roughly 0.2 eV, which isn't taken out, and can be most of a shift.", "binding_energy_eV": {"Zn 2p3/2": {"r²SCAN": 1024.07, "HSE06": 1024.06, "PBEsol": 1024.09}, "O 1s": {"r²SCAN": 533.28, "HSE06": 533.11, "PBEsol": 533.52}}, "standard_deviation_of_those_atoms'_levels_in_r²SCAN_eV": {"Zn": 0.13, "O": 0.07}, "electronic_permittivity_in_the_slab's_middle_in_r²SCAN": 4.7, "change_of_the_vacuum_level_from_the_clean_face's_in_r²SCAN_eV": 1.01}, "lines": [{"line": "N 1s", "atom": "N1", "which_is": "N in NH3, bonded to 3 H, and to Zn of the surface", "atoms_like_it_with_itself": 1, "bond_lengths_ang": {"H": [1.01, 1.04, 1.04], "surface Zn": [2.03]}, "hydrogen_bonds": ["donated to O, 1.85 Å from the H", "donated to O, 1.84 Å from the H"], "height_over_the_clean_face's_outermost_heavy_atom_ang": 0.8, "binding_energy_eV": {"r²SCAN": 402.69, "HSE06": 402.72, "PBEsol": 402.67}, "shifts": [{"from": "free NH3's N bonded to 3 H", "eV": {"r²SCAN": -2.83, "HSE06": -2.8, "PBEsol": -2.85}, "initial-state_part_in_r²SCAN_eV": -0.49, "final-state_part_in_r²SCAN_eV": -2.34}], "in_r²SCAN": {"bader_charge_without_and_with_the_hole_e": [-1.34, -1.32], "species'_gain_of_bader_electrons_with_the_hole": 0.28, "correction_for_the_hole's_images_already_included_eV": 3.07}}, {"line": "Zn 2p3/2", "atom": "Zn2", "which_is": "surface Zn bonded to 3 O, and to N of the species", "atoms_like_it_with_itself": 1, "bond_lengths_ang": {"O": [1.97, 2.01, 2.01], "species N": [2.03]}, "height_over_the_clean_face's_outermost_heavy_atom_ang": -1.2, "binding_energy_eV": {"r²SCAN": 1024.5, "HSE06": 1024.56, "PBEsol": 1024.48}, "shifts": [{"from": "the substrate's own line", "eV": {"r²SCAN": 0.43, "HSE06": 0.5, "PBEsol": 0.39}, "initial-state_part_in_r²SCAN_eV": 0.28, "final-state_part_in_r²SCAN_eV": 0.15}], "in_r²SCAN": {"bader_charge_without_and_with_the_hole_e": [1.25, 1.84], "correction_for_the_hole's_images_already_included_eV": 2.8}}, {"line": "O 1s", "atom": "O3", "which_is": "surface O bonded to H and Zn", "atoms_like_it_with_itself": 2, "bond_lengths_ang": {"H": [0.96], "Zn": [1.93]}, "hydrogen_bonds": ["accepted from O, 1.98 Å from the H", "accepted from N, 1.85 Å from the H"], "height_over_the_clean_face's_outermost_heavy_atom_ang": 0.6, "binding_energy_eV": {"r²SCAN": 533.89, "HSE06": 533.79, "PBEsol": 534.02}, "shifts": [{"from": "the substrate's own line", "eV": {"r²SCAN": 0.61, "HSE06": 0.68, "PBEsol": 0.49}, "initial-state_part_in_r²SCAN_eV": -0.66, "final-state_part_in_r²SCAN_eV": 1.27}], "in_r²SCAN": {"bader_charge_without_and_with_the_hole_e": [-1.3, -0.78], "correction_for_the_hole's_images_already_included_eV": 3.03}}, {"line": "Zn 2p3/2", "atom": "Zn4", "which_is": "surface Zn bonded to 4 O", "atoms_like_it_with_itself": 2, "bond_lengths_ang": {"O": [1.97, 2.0, 2.02, 2.03]}, "height_over_the_clean_face's_outermost_heavy_atom_ang": -1.3, "binding_energy_eV": {"r²SCAN": 1024.48, "HSE06": 1024.53, "PBEsol": 1024.44}, "shifts": [{"from": "the substrate's own line", "eV": {"r²SCAN": 0.41, "HSE06": 0.47, "PBEsol": 0.36}, "initial-state_part_in_r²SCAN_eV": 0.21, "final-state_part_in_r²SCAN_eV": 0.2}], "in_r²SCAN": {"bader_charge_without_and_with_the_hole_e": [1.28, 1.84], "correction_for_the_hole's_images_already_included_eV": 2.77}}], "agreement_of_the_functionals": {"shifts_whose_sign_they_agree_on": 4, "shifts_whose_sign_they_disagree_on": 0, "their_mean_span": "0.12 eV, or 11% of the shifts' mean size"}, "clean_face's_top_atoms'_binding_energies_in_r²SCAN_eV": ["O bonded to H and 3 Zn, 0.0 Å deep: 534.63", "Zn bonded to 5 O, 1.1 Å deep: 1024.53", "Zn bonded to 4 O, 1.4 Å deep: 1024.38", "O bonded to 4 Zn, 1.7 Å deep: 533.29", "O bonded to 4 Zn, 2.1 Å deep: 533.06"], "structure": {"about": "In Å, with z along the outward normal. The atoms with lines are numbered, and the rest of the species and the slab's nearest atoms follow.", "cell_ang": [[11.174, 0.0, 0.0], [-5.587, 9.677, 0.0], [0.0, 0.0, 23.0]], "atoms": ["N1 0.00 0.00 0.00", "Zn2 0.48 0.01 -1.97", "O3 -2.02 1.98 -0.17", "Zn4 0.38 -3.37 -2.05", "H 0.72 -0.01 0.71", "H -0.62 0.82 0.14", "H -0.63 -0.82 0.13", "H -2.76 1.77 0.41", "O -2.03 -1.97 -0.17", "Zn -2.33 1.60 -2.04", "O -1.35 0.01 -2.70", "O -1.37 -3.05 -2.91", "H -1.12 3.74 -0.13", "O 1.48 -4.96 -2.53", "O 1.42 -1.70 -2.47", "O 1.42 1.72 -2.47", "O -0.73 -4.40 -0.69", "H -2.76 -1.75 0.41", "H -1.12 -3.71 -0.14", "O -0.72 4.44 -0.69", "Zn -2.17 -4.66 -2.09", "Zn -2.33 -1.57 -2.04", "O -1.37 3.08 -2.91", "Zn 1.45 -4.87 -4.55", "Zn 1.42 -1.62 -4.52", "Zn 1.41 1.65 -4.52", "Zn 0.37 -6.54 -2.03", "O 0.55 -3.24 -5.24", "O 0.53 0.01 -5.21", "Zn -1.38 0.02 -4.64", "Zn -1.38 -3.16 -4.81"]}, "run_times": ["the ground state of a slab in VASP, in PBEsol and then r²SCAN and then HSE06, with its answer to a field (118 atoms): 1,347 s on 16 vCPUs (Intel Xeon).", "a core hole of a slab in VASP, in PBEsol and then r²SCAN and then HSE06, 4 runs (118 atoms): 1,538 to 2,184 s each on 16 vCPUs (AMD EPYC, Intel Xeon)."]}